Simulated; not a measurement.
{"formula": "Ra2EuBiO6", "space_group": "C2/m", "property": "magnetic ground state among collinear orders", "method": {"name": "r²SCAN", "program": "dft", "known_error": "On compounds whose moments are Eu's in our tests, it told rightly whether a magnet has a net moment or is an antiferromagnet in 40 of 65, gave a net moment to 25 of the 51 antiferromagnets, and gave moments to all 6 that have no magnetic order."}, "notes": ["The moments are spins alone, and a site's is that within a sphere whose radius is about 0.4 of its atom's shortest bond.", "Nearly all the compounds of Ra from which the hull is built are copies of like elements' compounds, so a missing competing phase is likelier than usual.", "r²SCAN puts Eu's filled 4f levels too high, which narrows the gap of a compound of divalent Eu or closes it, and its volume can be 5% too small. It also binds trivalent Eu too weakly, by about 0.6 eV for each Eu atom beyond its usual error, in our test against measurement.", "Beside the open 4f shell of trivalent Ce, Eu or Yb, the gap in r²SCAN usually opens at the 4f levels, and was 4 to 8 times too narrow in our tests on five oxides."], "caution": "Some of these results are doubtful; see the notes after them.", "values": {"magnetic_order": "antiferromagnetic", "kind_of_order_is_decided_in_this_method": false, "net_moment_μB_per_formula_unit": 0.0, "site_moments_μB": {"Eu": [5.91, -5.91]}, "with_spin_orbit": {"sizes_of_spin_moments_μB": {"Eu": 5.88}}, "without_it_on_the_same_k_points": {"sizes_of_spin_moments_μB": {"Eu": 5.91}}, "list_of_orders_from_another_structure_or_filling": [{"order": "the ground state's order (spins opposed in 1/3 of the Eu–Eu pairs at 6.18 Å and 2/3 at 6.21 Å)", "energy_meV_per_magnetic_atom": -125}, {"order": "spins opposed in 2/3 of the Eu–Eu pairs at 6.18 Å and 2/3 at 6.21 Å", "energy_meV_per_magnetic_atom": -118}, {"order": "parallel spins", "energy_meV_per_magnetic_atom": 0}, {"order": "spins opposed in all of the Eu–Eu pairs at 6.18 Å and none at 6.21 Å", "energy_meV_per_magnetic_atom": 140}]}, "structure": {"cell": {"a": 10.716, "b": 6.193, "c": 6.2, "beta": 125.22}, "sites": [["Ra", "4i", 0.2499, 0, 0.7495], ["Eu", "2a", 0, 0, 0], ["Bi", "2d", 0, 0.5, 0.5], ["O", "4i", 0.2596, 0, 0.2388], ["O", "8j", 0.0105, 0.2593, 0.2704]], "relaxed_in": "r²SCAN", "starting_structure": "a guess, made by putting other elements into another crystal's structure, with its cell estimated from like compounds, by learned potentials and a fit to DFT's volumes"}, "ground_state": {"method": "r²SCAN", "program": "dft", "energy_above_hull_meV_per_atom": 0}, "notes_on_the_results": {"notes": ["The values with spin–orbit coupling rest on a further run, with no atom moved and the spins started at right angles to c. All the others leave it out.", "By their coarse meshes of k-points, the list's energies can be several meV off.", "The crystal's relaxation began in space group R-3 with 10 atoms in the primitive cell, and didn't keep that symmetry.", "One compound that might be among its lowest competing phases, Ra₃Eu₄O₉ (structure by analogy, space group R3, with 16 atoms in its primitive cell), went uncalculated, so the energy above the hull may be too low.", "Its Eu has a moment of about 6 μB, which marks it as trivalent, or nearly so. The real trivalent ion has no moment in its ground state, since its orbital moment, which is left out here, cancels its spin. r²SCAN also puts its one empty majority-spin 4f level at or just above the Fermi level, which closes any real gap or makes it far too narrow.", "The magnetic order is undecided, since the lowest states are too close to rank with confidence. One of them has a net moment of 6.0 μB per formula unit, and the values are for another. Spins are opposed in half of the Eu–Eu pairs at 6.19 Å and in all at 8.76 Å. The spins form alternating (001) layers, 5.1 Å apart. With its spins parallel, the net moment is 6.00 μB per formula unit, which counts the spin outside the spheres too.", "This is the lowest state found from four collinear starts. The list's distances and energies, per Eu, are from rougher runs with fewer k-points, on the structure to which parallel spins first relaxed. With the two compared states relaxed and with the full k-points, this state lies 0.4 meV per Eu below parallel spins. The gap depends on the order: in r²SCAN and on the same k-points, another state, with a net moment of 6.0 μB per formula unit, has a gap that is 0.14 eV narrower. In the list, the states at 0 and +140 are metals.", "Parallel spins gain 120 meV per Eu by a distortion that changes the crystal's symmetry, to which an opposed order led, and the comparison allows for that. Much of that gain may come from another filling of the f orbitals, and not from the atoms' moves.", "The starting and relaxed structures are both distorted forms of one more symmetric crystal, but about different axes of it. The given structure, and any values by direction, are those of one domain of that distortion. A mixture of domains, or warmth, could average the distortion out. The calculated state has this space group only to within 0.03 Å.", "The list is from before parallel spins gained 120 meV per Eu, so its differences hold much of that gain, and aren't couplings of the spins."]}}